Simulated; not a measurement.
{"material": "amorphous Ta₈₈Si₁₂ oxide", "nominal_atomic_percent": {"O": 70.93, "Si": 3.49, "Ta": 25.58}, "how_its_cells_were_made": "The learned potential PET-MAD-S 1.6 cooled 6 melts of about 102 atoms (starting temperature 4200 to 4500 K) at 92 to 99 K/ps, with its pressure corrected to DFT's, to 45% of their starting temperature, and then to 300 K in a few ps. VASP, in r²SCAN+rVV10 without spin, then relaxed each glass's atoms and volume at 0 K. Springs kept the hot anions from pairing. So fast a quench leaves more disorder than a real glass has, and the composition may really crystallise or unmix.", "cell": "Number 5 of 6. One cell's values scatter about the glass's.", "atoms_in_the_cell": {"O": 73, "Si": 4, "Ta": 26}, "structure": {"method": "A learned potential's quench, last relaxed in r²SCAN+rVV10 by our DFT code.", "cubic_cell_side_angstrom": 11.436, "positions_angstrom": {"O": [[10.47, 0.75, 0.89], [8.22, 0.81, 2.7], [3.97, 0.84, 8.58], [8.59, 6.0, 9.25], [4.32, 10.62, 2.04], [5.54, 0.88, 6.32], [0.92, 9.62, 0.64], [8.39, 5.39, 3.81], [6.58, 8.09, 6.62], [0.0, 7.02, 5.31], [4.69, 4.13, 9.24], [8.69, 2.6, 4.62], [4.89, 10.05, 7.7], [2.56, 7.4, 4.35], [7.08, 6.61, 1.57], [1.07, 7.02, 7.68], [8.65, 10.1, 11.08], [9.62, 10.05, 2.54], [10.96, 5.11, 9.59], [9.63, 7.76, 1.13], [0.29, 3.35, 0.27], [7.3, 3.92, 10.53], [4.82, 9.89, 4.81], [9.43, 5.09, 0.73], [5.05, 6.02, 11.33], [0.61, 0.77, 6.09], [1.97, 10.18, 3.22], [10.67, 3.16, 2.5], [1.86, 4.58, 9.44], [2.01, 5.55, 2.62], [5.66, 8.38, 2.91], [0.01, 7.93, 10.19], [0.73, 7.81, 2.47], [6.05, 10.97, 9.93], [7.59, 1.22, 0.22], [3.07, 4.26, 0.42], [7.74, 3.67, 6.91], [9.72, 9.86, 5.33], [5.06, 3.0, 1.75], [9.89, 2.97, 9.87], [5.41, 8.56, 0.2], [6.43, 2.08, 8.62], [1.68, 3.22, 2.32], [8.76, 6.61, 6.45], [7.52, 3.35, 1.81], [2.0, 0.77, 1.28], [6.94, 10.31, 1.43], [9.12, 7.76, 3.76], [5.82, 0.94, 3.68], [4.75, 3.34, 6.6], [3.53, 3.27, 4.09], [1.41, 9.63, 5.83], [9.68, 1.87, 6.81], [9.17, 8.61, 7.96], [0.4, 0.79, 3.51], [6.35, 5.74, 7.9], [0.4, 2.29, 8.17], [10.71, 5.71, 2.99], [4.57, 5.63, 2.56], [10.11, 4.37, 5.82], [2.73, 6.85, 10.02], [7.6, 10.98, 7.52], [3.16, 0.78, 4.89], [1.84, 1.91, 10.23], [3.24, 10.64, 10.95], [10.58, 11.23, 7.98], [3.23, 7.84, 1.73], [7.04, 8.29, 9.46], [4.86, 1.86, 11.03], [7.5, 9.92, 4.1], [0.59, 6.11, 0.44], [6.11, 3.28, 4.47], [3.45, 7.75, 6.71]], "Si": [[11.08, 1.21, 7.27], [2.18, 7.18, 2.8], [9.04, 3.17, 6.09], [9.0, 9.39, 3.9]], "Ta": [[6.49, 2.66, 0.28], [9.24, 10.2, 7.15], [5.84, 10.28, 3.13], [7.34, 2.34, 3.38], [3.61, 4.01, 2.36], [8.83, 11.24, 1.21], [9.78, 6.07, 5.03], [0.31, 1.74, 1.92], [3.68, 5.2, 10.4], [11.42, 7.97, 0.71], [0.48, 3.26, 9.8], [0.95, 6.5, 9.45], [2.52, 10.43, 1.37], [6.01, 3.81, 7.84], [1.59, 11.3, 4.72], [9.12, 4.59, 10.37], [0.36, 4.67, 1.84], [5.85, 0.34, 8.08], [5.16, 7.19, 1.53], [8.78, 6.31, 2.18], [4.92, 8.86, 6.35], [3.42, 0.94, 10.32], [6.79, 9.57, 10.85], [7.64, 7.14, 8.02], [1.63, 7.81, 5.95], [4.74, 2.08, 5.02]]}}, "density": {"method": "The volume that VASP's r²SCAN+rVV10 gave after the learned potential's quench.", "known_error": "It was 4% from the measured density (root mean square) in 45 oxide glasses and dense films.", "g_per_cm3": 6.65}, "thermal_conductivity": {"method": "Calculated by the harmonic theory of Allen and Feldman, in r²SCAN+rVV10 without spin, by our plane-wave PAW DFT code. That relaxed the cell's atoms again at its volume, to 0.003 eV/Å, and found its force constants by perturbation theory, at 500 eV and Γ. They were interpolated to 4×4×4 wavevectors, with the long-ranged forces of the Born charges. A mode's diffusivity sums its couplings to the others by the heat flux, and we gave that sum's delta function a Gaussian's standard deviation of 1.1 meV, which is four spacings of the lower half of the modes. The modes have Bose–Einstein statistics, and the structure is frozen at every temperature. Anharmonicity, the long free paths of sound waves, any electrons' heat and a film's interfaces are left out.", "known_error": "It usually reads low, and it failed its check on films. For about 55 bulk oxide glasses at room temperature, it gave a median 0.8 of the measured value, and 0.65 to 1.1 for eight in ten. About a quarter of those were measured as diffusivities, which we multiplied by our own heat capacities. For 19 oxide and nitride films the median was 0.8 too, but that range was 0.5 to 1.6, and it predicted the changes between one laboratory's films no better than assuming none. In–Zn and In–Ga–Zn oxides read 0.45 to 0.75, and no oxide of Hf or Zr could be checked. Other temperatures are nearly unchecked, and the cold values can be much lower still, as Si₃N₄'s was at 100 K.", "at_300_k_w_per_m_k": 0.597, "along_x_y_and_z_at_300_k_w_per_m_k": [0.591, 0.606, 0.593], "by_temperature_w_per_m_k": {"100 K": 0.331, "150 K": 0.434, "200 K": 0.505, "250 K": 0.557, "300 K": 0.597, "400 K": 0.65, "500 K": 0.683, "600 K": 0.704}}, "dielectric_response": {"method": "Perturbation theory in r²SCAN+rVV10 by our DFT code, on a shifted 2×2×2 mesh, with the ions' part from the harmonic modes at Γ. One soft mode can dominate that part in a cell.", "known_error": "These weren't themselves checked against measurements. In 356 oxide cells both constants were a median 2% above those of a method in VASP, whose static constant erred by about 25% against measured oxides. That one was 1.6 to 1.8 times too high for five of nine films with much La or Zr, and only 0.4 to 0.6 of the four highest measured constants, those of Nb₂O₅, SrTa₂O₆, LaLuO₃ and a bismuth borate.", "electronic_dielectric_constant": 3.89, "static_dielectric_constant": 15.3, "mean_born_charges_e": {"O": -2.39, "Si": 3.96, "Ta": 6.11}}, "run_times": ["r²SCAN+rVV10 relaxation, perturbation theory with a field and Allen–Feldman sums in our DFT code (103 atoms): 613 s on 16 vCPUs (AMD EPYC)."]}